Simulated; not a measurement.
{"formula": "Nb5Mo4Fe", "space_group": "P4/mmm", "property": "magnetic ground state among collinear orders", "method": {"name": "r²SCAN", "program": "dft", "known_error": "On metals of V to Ni other than oxides and halides in our tests, it told rightly whether a magnet has a net moment or is an antiferromagnet in 82 of 96, made strong magnets' net moments 14% too large on average, and gave moments to 13 of 22 that have no magnetic order. Its competing phases and elements may have used any of our builds. Put on one zero, their energies agreed within 0.13 meV per atom in nine of ten, but about one magnetic run in fifty ended in another state."}, "notes": ["The moments are spins alone, and a site's is that within a sphere whose radius is about 0.4 of its atom's shortest bond.", "A label such as Nb2 counts that element's sites, in the structure's order.", "The polarisation is averaged over about 0.1 eV.", "Moments that are too large can reverse the polarisation's sign, as they do in iron.", "r²SCAN puts the magnetic metals Cr, Fe and Co too low in energy beside many of their compounds, so one that has been made can seem unstable, most of all where that element is among its competing phases.", "In our tests r²SCAN made most magnetic metals' net moments too large, a few by over half. A weak moment can be several times too large, and even a large one may not be real."], "caution": "Some of these results are doubtful; see the notes after them.", "structure": {"cell": {"a": 3.208, "c": 15.877}, "sites": [["Nb", "1a", 0, 0, 0], ["Nb", "2g", 0, 0, 0.2036], ["Nb", "2g", 0, 0, 0.4044], ["Mo", "2h", 0.5, 0.5, 0.1014], ["Mo", "2h", 0.5, 0.5, 0.3052], ["Fe", "1d", 0.5, 0.5, 0.5]], "relaxed_in": "r²SCAN", "starting_structure": "a calculated one from the Alexandria database"}, "values": {"magnetic_order": "ferromagnetic", "kind_of_order_is_decided_in_this_method": true, "net_moment_μB_per_formula_unit": 1.04, "magnetisation_T": 0.074, "site_moments_μB": {"Nb2": -0.03, "Nb3": -0.34, "Mo2": 0.06, "Fe": 2.18}, "spin_polarisation_at_fermi_level_percent": 9, "list_of_orders": [{"order": "parallel spins", "energy_meV_per_magnetic_atom": 0}, {"order": "spins opposed in none of the Fe–Fe pairs at 3.21 Å, none at 4.54 Å and all at 15.86 Å", "energy_meV_per_magnetic_atom": 1.5}, {"order": "spins opposed in 1/4 of the Fe–Fe pairs at 3.21 Å, half at 4.54 Å and none at 15.86 Å", "energy_meV_per_magnetic_atom": 59}, {"order": "spins opposed in half of the Fe–Fe pairs at 3.21 Å, all at 4.54 Å and none at 15.86 Å", "energy_meV_per_magnetic_atom": 109}, {"order": "spins opposed in all of the Fe–Fe pairs at 3.21 Å, none at 4.54 Å and all at 15.86 Å", "energy_meV_per_magnetic_atom": 185}]}, "ground_state": {"method": "r²SCAN", "program": "dft", "energy_above_hull_meV_per_atom": 33}, "notes_on_the_results": {"notes": ["By their coarse meshes of k-points, the list's energies can be several meV off.", "The opposed moments on Nb are too small to count in the order's name, and over 0.5 μB they would make it ferrimagnetic.", "This is the lowest state found from 14 collinear starts. The list's distances and energies, per Fe, are from rougher runs with fewer k-points, on the structure relaxed from parallel spins. With the two compared states relaxed and with the full k-points, the best other state lies 5.5 meV per Fe higher. The list leaves out further states, from +111 up."]}}